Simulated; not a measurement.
{"series": "CH3CHC(C)O* → CH2CHC(C)O* + H*, on the clean faces of conductors", "what_changes": "the face", "about": "These values are gathered from the members' own records, and the series may have further members that aren't given here. A pair of members is compared in the methods that have both. The methods disagree on it if two put it in opposite orders, each by more than any stated margin, and it's otherwise too close to tell if one is within that margin. Signs are counted likewise. A percentage is null where the mean size is within the margin. Agreement between methods doesn't show that they're right.", "quantities": [{"quantity": "the reaction's energy, in eV", "methods_and_checks": ["Plane-wave PAW DFT. rev-vdW-DF2 made the structures and vibrations, from starts that learned potentials proposed, and r²SCAN+rVV10, optB88-vdW and RPBE are single points on those structures. optB88-vdW is close kin to rev-vdW-DF2, so their agreement shows little, and RPBE has no dispersion, so it binds large fragments too weakly. A star marks what is adsorbed. Each fragment is alone in its cell on a clean face, where a film that grows is crowded and rough. Energies are electronic, with no zero-point energy unless they say so. Against 9 binding energies of H, O and small molecules on Ru, Rh and Ir, derived from measurements, the mean absolute error was 0.33 eV (29% of the mean size) in rev-vdW-DF2, 0.49 (43%) in r²SCAN+rVV10, 0.33 (29%) in optB88-vdW and 0.29 (25%) in RPBE. In rev-vdW-DF2, all of them were too strong. RPBE's error is mostly that of NH₃ and two alkanes, which it binds too weakly or not at all. In rev-vdW-DF2, 7 differences between them of over 0.2 eV (0.61 on average) were 25% off, and 100% had the right sign. So rev-vdW-DF2 missed our pass mark (0.2 eV and 25%, with differences under 50% off and 85% right in sign). Trends between faces are barely tested. No measured case had a halogen, a precursor or a large ligand, or was on Mo or a compound."], "members": [{"member": "Mo(321)", "rev-vdW-DF2": -0.74, "r²SCAN+rVV10": -0.86, "optB88-vdW": -0.71, "RPBE": -0.76}, {"member": "Ru(10-15)", "rev-vdW-DF2": -0.27, "r²SCAN+rVV10": -0.35, "optB88-vdW": -0.21, "RPBE": -0.09}], "agreement": {"margin": 0.05, "all methods but RPBE": {"on_each_member's_sign": {"agree": 2, "disagree": 0}, "on_each_pair's_order": {"agree": 1, "disagree": 0}}, "all methods": {"on_each_member's_sign": {"agree": 2, "disagree": 0}, "on_each_pair's_order": {"agree": 1, "disagree": 0}}, "r²SCAN+rVV10 against rev-vdW-DF2": {"on_each_member's_sign": {"agree": 2, "disagree": 0}, "on_each_pair's_order": {"agree": 1, "disagree": 0}, "mean_difference": -0.1, "mean_absolute_difference_as_percent_of_the_mean_size": 19.8, "mean_absolute_difference_in_changes_between_members_as_percent_of_their_mean_size": 8.5}, "optB88-vdW against rev-vdW-DF2": {"on_each_member's_sign": {"agree": 2, "disagree": 0}, "on_each_pair's_order": {"agree": 1, "disagree": 0}, "mean_difference": 0.045, "mean_absolute_difference_as_percent_of_the_mean_size": 8.9, "mean_absolute_difference_in_changes_between_members_as_percent_of_their_mean_size": 6.4}, "RPBE against rev-vdW-DF2": {"on_each_member's_sign": {"agree": 2, "disagree": 0}, "on_each_pair's_order": {"agree": 1, "disagree": 0}, "mean_difference": 0.08, "mean_absolute_difference_as_percent_of_the_mean_size": 19.8, "mean_absolute_difference_in_changes_between_members_as_percent_of_their_mean_size": 42.6}}}, {"quantity": "the barrier, as the rise from the reactants to the highest of them, the top and the products, in eV", "methods_and_checks": ["Plane-wave PAW DFT. rev-vdW-DF2 made the structures and vibrations, from starts that learned potentials proposed, and r²SCAN+rVV10, optB88-vdW and RPBE are single points on those structures. optB88-vdW is close kin to rev-vdW-DF2, so their agreement shows little, and RPBE has no dispersion, so it binds large fragments too weakly. A star marks what is adsorbed. Each fragment is alone in its cell on a clean face, where a film that grows is crowded and rough. Energies are electronic, with no zero-point energy unless they say so. Against 15 barriers of small molecules on Ru, Rh, Ir and NiAl, derived from measurements (three are those of functionals that match molecular beams, one of them RPBE), the mean absolute error was 0.41 eV (46% of the mean size) in rev-vdW-DF2, 0.50 (55%) in r²SCAN+rVV10, 0.35 (39%) in optB88-vdW and 0.16 (18%) in RPBE. On average rev-vdW-DF2 put the 7 from the gas 0.56 eV (77%) too low, the 5 splittings on the surface 0.29 eV (31%) too low and the 3 recombinations 0.28 eV (22%) too high. In rev-vdW-DF2, 29 differences between them of over 0.2 eV (0.87 on average) were 58% off, and 86% had the right sign. So rev-vdW-DF2 missed our pass mark (0.2 eV and 25%, with differences under 50% off and 85% right in sign). RPBE met it. Trends between faces are barely tested. No measured case had a halogen, a precursor or a large ligand, or was on Mo or a silicide."], "members": [{"member": "Mo(321)", "rev-vdW-DF2": 0.38, "r²SCAN+rVV10": 0.39, "optB88-vdW": 0.45, "RPBE": 0.48}, {"member": "Ru(10-15)", "rev-vdW-DF2": 0.43, "r²SCAN+rVV10": 0.4, "optB88-vdW": 0.52, "RPBE": 0.64}], "agreement": {"margin": 0.05, "all methods but RPBE": {"on_each_member's_sign": {"agree": 2, "disagree": 0}, "on_each_pair's_order": {"agree": 0, "disagree": 0, "too_close_to_tell": 1}}, "all methods": {"on_each_member's_sign": {"agree": 2, "disagree": 0}, "on_each_pair's_order": {"agree": 0, "disagree": 0, "too_close_to_tell": 1}}, "r²SCAN+rVV10 against rev-vdW-DF2": {"on_each_member's_sign": {"agree": 2, "disagree": 0}, "on_each_pair's_order": {"agree": 0, "disagree": 0, "too_close_to_tell": 1}, "mean_difference": -0.01, "mean_absolute_difference_as_percent_of_the_mean_size": 4.9, "mean_absolute_difference_in_changes_between_members_as_percent_of_their_mean_size": null}, "optB88-vdW against rev-vdW-DF2": {"on_each_member's_sign": {"agree": 2, "disagree": 0}, "on_each_pair's_order": {"agree": 0, "disagree": 0, "too_close_to_tell": 1}, "mean_difference": 0.08, "mean_absolute_difference_as_percent_of_the_mean_size": 19.8, "mean_absolute_difference_in_changes_between_members_as_percent_of_their_mean_size": null}, "RPBE against rev-vdW-DF2": {"on_each_member's_sign": {"agree": 2, "disagree": 0}, "on_each_pair's_order": {"agree": 0, "disagree": 0, "too_close_to_tell": 1}, "mean_difference": 0.155, "mean_absolute_difference_as_percent_of_the_mean_size": 38.3, "mean_absolute_difference_in_changes_between_members_as_percent_of_their_mean_size": null}}}]}